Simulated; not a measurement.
{"material": "amorphous Ge₃₉P₅Te₅₆", "nominal_atomic_percent": {"Ge": 39.0, "P": 5.0, "Te": 56.0}, "how_its_cells_were_made": "A learned potential (a NEP) cooled 6 melts of about 100 atoms (starting temperature 1200 K) at 0.7 to 2.1 K/ps, under 0.3 GPa, and another, PET-MAD, annealed them. VASP, in r²SCAN+rVV10 without spin, then relaxed each glass's atoms and volume at 0 K. The melts were cooled under a load, which was chosen to bring six trial glasses near their measured densities. So fast a quench leaves more disorder than a real glass has, and the composition may really crystallise or unmix.", "cell": "Number 1 of 6. One cell's values scatter about the glass's.", "atoms_in_the_cell": {"Ge": 39, "P": 4, "Te": 56}, "structure": {"method": "A learned potential's quench, last relaxed in r²SCAN+rVV10 by our DFT code.", "cubic_cell_side_angstrom": 14.608, "positions_angstrom": {"Ge": [[11.51, 8.11, 6.21], [0.67, 8.5, 4.24], [5.78, 9.55, 14.21], [7.57, 5.25, 11.88], [7.2, 11.52, 2.61], [0.4, 5.51, 7.82], [11.87, 13.19, 5.72], [9.14, 2.9, 2.58], [7.73, 9.14, 10.8], [7.64, 4.64, 5.77], [11.83, 1.57, 13.6], [12.94, 3.64, 0.06], [9.22, 12.22, 8.49], [3.95, 5.54, 6.11], [13.9, 12.22, 14.12], [13.18, 7.07, 13.68], [6.38, 3.69, 0.13], [1.82, 12.57, 5.37], [2.29, 4.6, 13.62], [4.1, 9.85, 3.11], [5.71, 12.21, 10.97], [10.58, 13.66, 0.03], [14.23, 4.32, 11.2], [12.5, 6.15, 2.73], [3.52, 2.07, 10.93], [9.3, 6.21, 9.16], [11.52, 1.65, 9.02], [4.46, 12.89, 5.53], [2.99, 1.46, 0.91], [3.02, 2.18, 7.02], [8.05, 0.8, 7.58], [6.51, 2.56, 6.68], [6.86, 0.04, 13.66], [2.19, 9.11, 6.22], [14.16, 9.83, 11.1], [2.06, 7.55, 0.72], [14.29, 0.54, 7.51], [2.65, 10.11, 12.41], [10.92, 10.44, 3.38]], "P": [[7.36, 6.52, 13.85], [14.46, 4.96, 13.46], [7.29, 13.21, 7.34], [7.92, 8.52, 13.2]], "Te": [[1.88, 1.84, 13.11], [4.88, 12.76, 2.76], [8.49, 0.57, 3.61], [1.42, 11.15, 7.77], [4.76, 9.78, 10.83], [13.26, 2.93, 7.15], [6.72, 6.41, 9.68], [8.9, 2.57, 0.02], [12.71, 10.5, 5.33], [6.33, 6.85, 6.19], [13.25, 1.81, 11.18], [14.09, 8.23, 1.31], [5.22, 13.45, 8.7], [10.35, 7.86, 3.69], [4.75, 3.73, 8.32], [1.99, 0.5, 8.79], [6.09, 3.03, 12.08], [13.1, 6.24, 9.88], [4.68, 1.53, 5.08], [8.92, 11.67, 4.63], [10.24, 8.69, 9.6], [5.63, 1.31, 1.15], [10.01, 1.11, 5.86], [11.81, 12.52, 12.38], [12.06, 12.42, 1.91], [8.11, 12.39, 0.25], [13.7, 0.19, 0.44], [1.08, 11.19, 3.33], [6.63, 8.95, 2.22], [4.65, 10.1, 5.85], [12.3, 13.64, 8.51], [2.02, 14.03, 2.09], [8.98, 1.58, 9.88], [2.48, 3.92, 1.76], [4.53, 13.39, 12.93], [2.87, 10.19, 0.41], [10.02, 5.18, 6.84], [2.92, 7.22, 3.36], [14.5, 14.37, 5.02], [2.14, 4.37, 10.37], [1.33, 7.97, 11.73], [2.72, 7.21, 7.95], [11.2, 5.63, 0.33], [14.21, 3.49, 2.41], [13.71, 6.46, 5.57], [1.25, 3.51, 5.69], [11.41, 3.57, 3.68], [10.15, 5.07, 11.36], [7.49, 4.83, 3.2], [8.35, 11.94, 11.08], [13.65, 9.83, 8.5], [4.89, 6.96, 13.77], [9.82, 9.0, 0.07], [8.86, 9.75, 7.38], [11.99, 9.53, 12.72], [1.02, 12.04, 11.61]]}}, "density": {"method": "The volume that VASP's r²SCAN+rVV10 gave after the learned potential's quench.", "known_error": "It was about 4% under the measured density in 32 chalcogenide glasses and films.", "g_per_cm3": 5.38}, "thermal_conductivity": {"method": "Calculated by the harmonic theory of Allen and Feldman, in r²SCAN+rVV10 without spin, by our plane-wave PAW DFT code. That relaxed the cell's atoms again at its volume, to 0.003 eV/Å, and found its force constants by perturbation theory, at 300 eV and Γ. They were interpolated to 4×4×4 wavevectors. The long-ranged forces of the Born charges are left out in this cell, where the filled and empty levels at that k-point, which may be a defect's, lie within 0.5 eV, and the levels there are smeared by 0.05 eV. A mode's diffusivity sums its couplings to the others by the heat flux, and we gave that sum's delta function a Gaussian's standard deviation of 0.32 meV, which is four spacings of the lower half of the modes. The modes have Bose–Einstein statistics, and the structure is frozen at every temperature. Anharmonicity, the long free paths of sound waves, any electrons' heat and a film's interfaces are left out.", "known_error": "It usually reads low, and it failed its check on changes. For about 35 chalcogenide glasses and films at room temperature, it gave a median of about 0.75 of the measured value, and 0.6 to 1.15 for eight in ten. Most bulk selenides read about 0.7, as did Ge₂Sb₂Te₅, the best-measured film, while one laboratory's films and two Te-rich glasses mostly read high. It followed the changes among bulk Ge–Ga–Se glasses, but among like tellurides it did worse than assuming none. Other temperatures are unchecked, and many such glasses soften or crystallise below 600 K.", "at_300_k_w_per_m_k": 0.153, "along_x_y_and_z_at_300_k_w_per_m_k": [0.149, 0.154, 0.156], "by_temperature_w_per_m_k": {"100 K": 0.143, "150 K": 0.149, "200 K": 0.151, "250 K": 0.152, "300 K": 0.153, "400 K": 0.154, "500 K": 0.154, "600 K": 0.154}}, "notes_on_the_results": {"remarks": ["1 of the 6 melts showed Bragg peaks at first, and ended amorphous only when cooled again, faster."]}, "run_times": ["r²SCAN+rVV10 relaxation, perturbation theory and Allen–Feldman sums in our DFT code (99 atoms): 863 s on 16 vCPUs (AMD EPYC)."]}